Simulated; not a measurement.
{"film": "amorphous ZrSiO₄", "guest": "Sb", "method": "Plane-wave PAW DFT in our DFT code, at Γ, in fixed periodic cells with one added atom of the guest. Many starts were proposed by a learned potential, and r²SCAN found every structure here, with a cutoff of 330 eV, coarse grids and a held total spin. Energies are single points at those structures, with a free spin and the program's search for lower electronic states, in r²SCAN, r²SCAN+rVV10 and PBEsol at 570 eV, and in HSE06 and DD-PBE0 at 510 eV. (The cutoffs are smooth, and the program's warnings quote their upper ends, 10% higher.) Another method may prefer another site, spin or path than r²SCAN's. DD-PBE0 is PBE0 with 1/ε∞ of exact exchange, here 0.3. A full shell with a wide gap was tested for a magnetic state only in r²SCAN. There is no spin–orbit coupling, and no thermal or zero-point term. A cell's highest filled and lowest empty Kohn–Sham levels are given where they lie at the guest, shifted for its images, which can put them outside the gap.", "cells": "The film is modelled by 6 periodic cells, with no surface, which were chosen from 8 for a low energy, a wide gap and few dangling bonds. First the learned potential PET-MAD-S 1.6 quenched them from the melt at a median rate of about 70 K/ps, with springs to keep hot anions from pairing. r²SCAN, in an earlier build of our DFT code, then aged each by keeping whichever of over 100 local disturbances lowered it, and r²SCAN+rVV10 relaxed it to zero stress. This record uses 2 of them.", "check_against_measurements": "We found no measured energy of solution or charge level to check these against. Ten ions' bonds in silica, two silicate glasses and As₂Se₃ were a mean of 3.7% from those in X-ray absorption, and mostly too long, which missed our mark of 3%. The measured ions have compensating charges nearby, which these lack, and six are in a glass of another composition.", "known_errors": "Cells scatter by a median 0.14 eV, and in 10 trials another seed's first search moved the stablest energy by a mean of 0.15 eV (each about 6% of a typical one), and at worst by 0.65 eV. In cells four times as large, 9 energies at charge +1 moved by a mean of 0.02 eV (about 1%), 16 at +2 by 0.10 eV (2%), and 10 at higher charges by 0.25 eV (5%), and at worst by 0.53 eV. About a tenth of charged sites have a potential that is centred away from the guest, and can be further off. VASP's r²SCAN, at the same structures, differed from 21 energies of solution by a mean of 0.04 eV (1.5%). A search twice as hard found a site over 0.1 eV lower for 16 of 81 charges, and ended that much higher for 3. Real films have rarer and deeper sites, and other defects, than a few small cells do, and their density may differ.", "film_alone": {"atoms_in_a_cell": {"O": 72, "Si": 18, "Zr": 18}, "density_g_per_cm3": 3.84, "r²SCAN_permittivity_at_Γ_as_a_median_of_three_cells": {"static": 10.43, "optical": 3.29}, "gap_at_Γ_eV": {"r²SCAN": 4.34, "r²SCAN+rVV10": 4.32, "PBEsol": 3.81, "HSE06": 5.51, "DD-PBE0": 6.78}}, "definitions": "An energy of solution is that of moving one atom from its own crystal (rhombohedral Sb, relaxed in each semilocal method on a dense mesh), or from the vacuum, to the lowest site found in a cell. Any electrons go to or from the middle of that method's gap. A real contact sets another Fermi level, and each eV higher adds the charge × 1 eV, so a negative energy needn't mean that the metal dissolves. A charge is the whole cell's, and needn't be the guest's oxidation state. Its images are corrected by Kumagai and Oba's scheme. Charges from −1 to +5 were tried. A learned potential relaxed over 100 starts in a cell, in its voids and its bonds, and at each charge r²SCAN relaxed the lowest few and some others. In cell 1 r²SCAN also started from low sites found there for V, Ta and W. In cell 2 r²SCAN also started from low sites found there for Sc and Au. The guest replaces no atom, so a slow reaction with the film could end lower. A charge has values only if r²SCAN leaves no loose electron, hole or spin in the film in at least half of the cells, though the film's own bonds may take up or give a pair of electrons. A level under 0 or over the gap lies in a band. Two of the film's atoms count as bonded up to 0.33 Å over their covalent radii's sum, unless both are Si, Ge, B or P and they share two or more N, O or C neighbours. A bond is listed as broken or made only if their distance also changes by over 0.5 Å, and a metal's contacts with metals, Si or Ge aren't listed.", "stablest_charge_at_mid-gap": {"r²SCAN": "+3", "r²SCAN+rVV10": "+3", "PBEsol": "+3", "HSE06": "+3", "DD-PBE0": "+3"}, "its_mean_energy_of_solution_eV": {"from_its_crystal": {"r²SCAN": 0.24, "r²SCAN+rVV10": 0.01, "PBEsol": 0.19}, "from_the_free_atom": {"r²SCAN": -2.3, "r²SCAN+rVV10": -2.78, "PBEsol": -2.91, "HSE06": -2.69, "DD-PBE0": -2.88}}, "references'_moments_μB": {"the_free_atom": 3.0}, "mean_charge_levels_over_the_valence_edge_eV": {"r²SCAN": {"+5/+3": 0.04, "+3/+1": 2.63, "+1/−1": 3.32}, "r²SCAN+rVV10": {"+5/+3": 0.04, "+3/+1": 2.61, "+1/−1": 3.31}, "PBEsol": {"+5/+3": -0.25, "+3/+1": 2.33, "+1/−1": 3.03}, "HSE06": {"+5/+3": 0.73, "+3/+1": 3.45, "+1/−1": 4.12}, "DD-PBE0": {"+5/+3": 1.39, "+3/+1": 4.16, "+1/−1": 4.81}}, "methods_agree_on": {"the_stablest_charge": true, "the_sign_from_its_crystal": true, "the_sign_from_the_free_atom": true}, "by_charge": {"−1": {"mean_from_its_crystal_eV": {"r²SCAN": 3.47, "r²SCAN+rVV10": 3.22, "PBEsol": 3.3}, "mean_from_the_free_atom_eV": {"r²SCAN": 0.93, "r²SCAN+rVV10": 0.43, "PBEsol": 0.2, "HSE06": 1.43, "DD-PBE0": 1.48}, "r²SCAN_lowest_sites": {"cell 1": {"charge_correction_in_that_eV": 0.13, "film's_bonds_changed": "none", "neighbours_Å": "O 2.11, Zr 3.09, Zr 3.17", "guest's_Bader_charge_e": -0.05, "cell's_moment_μB": 0, "highest_filled_level": {"over_the_film's_valence_edge_eV": 3.04, "share_on_the_guest": 0.47}}, "cell 2": {"from_its_crystal_eV": 3.33, "charge_correction_in_that_eV": 0.17, "film's_bonds_changed": {"broken": {"Zr–O": 2}}, "neighbours_Å": "O 2.14, Zr 3.02, Zr 3.10", "guest's_Bader_charge_e": -0.27, "cell's_moment_μB": 0, "highest_filled_level": {"over_the_film's_valence_edge_eV": 2.56, "share_on_the_guest": 0.57}}}}, "0": {"mean_from_its_crystal_eV": {"r²SCAN+rVV10": 2.23, "PBEsol": 2.51}, "mean_from_the_free_atom_eV": {"r²SCAN+rVV10": -0.56, "PBEsol": -0.59, "HSE06": 0.24, "DD-PBE0": 0.24}, "r²SCAN_lowest_sites": {"cell 1": {"film's_bonds_changed": {"made": {"Zr–O": 1}}, "neighbours_Å": "O 2.07, Zr 3.21", "guest's_Bader_charge_e": 0.41, "cell's_moment_μB": 1.0, "guest's_Hirshfeld_moment_μB": 0.53, "highest_filled_level": {"over_the_film's_valence_edge_eV": 2.52, "share_on_the_guest": 0.47}, "lowest_empty_level": {"over_the_film's_valence_edge_eV": 3.65, "share_on_the_guest": 0.36}}, "cell 2": {"from_its_crystal_eV": 2.41, "film's_bonds_changed": "none", "neighbours_Å": "O 2.17", "guest's_Bader_charge_e": 0.27, "cell's_moment_μB": 1.0, "guest's_Hirshfeld_moment_μB": 0.78, "highest_filled_level": {"over_the_film's_valence_edge_eV": 2.44, "share_on_the_guest": 0.58}, "lowest_empty_level": {"over_the_film's_valence_edge_eV": 3.91, "share_on_the_guest": 0.61}}}}, "+1": {"mean_from_its_crystal_eV": {"r²SCAN+rVV10": 0.92, "PBEsol": 1.04}, "mean_from_the_free_atom_eV": {"r²SCAN+rVV10": -1.88, "PBEsol": -2.06, "HSE06": -1.29, "DD-PBE0": -1.34}, "r²SCAN_lowest_sites": {"cell 1": {"charge_correction_in_that_eV": 0.03, "film's_bonds_changed": {"broken": {"Zr–O": 12}, "made": {"Zr–O": 12, "Si–O": 1}}, "neighbours_Å": "O 1.98, O 2.03, O 2.58", "guest's_Bader_charge_e": 1.11, "cell's_moment_μB": 0, "highest_filled_level": {"over_the_film's_valence_edge_eV": 2.49, "share_on_the_guest": 0.41}}, "cell 2": {"from_its_crystal_eV": 1.31, "charge_correction_in_that_eV": 0.15, "film's_bonds_changed": {"broken": {"Zr–O": 1}, "made": {"Zr–O": 2}}, "neighbours_Å": "O 2.02, O 2.14", "guest's_Bader_charge_e": 1.01, "cell's_moment_μB": 0, "highest_filled_level": {"over_the_film's_valence_edge_eV": 1.96, "share_on_the_guest": 0.5}}}}, "+3": {"mean_from_its_crystal_eV": {"r²SCAN": 0.24, "r²SCAN+rVV10": 0.01, "PBEsol": 0.19}, "mean_from_the_free_atom_eV": {"r²SCAN": -2.3, "r²SCAN+rVV10": -2.78, "PBEsol": -2.91, "HSE06": -2.69, "DD-PBE0": -2.88}, "r²SCAN_lowest_sites": {"cell 1": {"charge_correction_in_that_eV": 0.71, "film's_bonds_changed": {"broken": {"Zr–O": 11}, "made": {"Zr–O": 10, "Si–O": 1}}, "neighbours_Å": "O 1.95, O 1.98, O 2.06", "guest's_Bader_charge_e": 2.07, "cell's_moment_μB": 0, "highest_filled_level": {"over_the_film's_valence_edge_eV": -0.58, "share_on_the_guest": 0.28}}, "cell 2": {"from_its_crystal_eV": 0.99, "charge_correction_in_that_eV": 1.3, "film's_bonds_changed": {"made": {"Zr–O": 1}}, "neighbours_Å": "O 1.94, O 2.02, O 2.21", "guest's_Bader_charge_e": 2.04, "cell's_moment_μB": 0, "lowest_empty_level": {"over_the_film's_valence_edge_eV": 3.2, "share_on_the_guest": 0.37}}}}, "+5": {"mean_from_its_crystal_eV": {"r²SCAN": 4.51, "r²SCAN+rVV10": 4.27, "PBEsol": 4.5}, "mean_from_the_free_atom_eV": {"r²SCAN": 1.97, "r²SCAN+rVV10": 1.48, "PBEsol": 1.4, "HSE06": 1.37, "DD-PBE0": 1.12}, "r²SCAN_lowest_sites": {"cell 1": {"charge_correction_in_that_eV": 2.76, "film's_bonds_changed": {"broken": {"Zr–O": 11}, "made": {"Zr–O": 12, "Si–O": 1}}, "guest's_Bader_charge_e": 3.06, "cell's_moment_μB": 0, "lowest_empty_level": {"over_the_film's_valence_edge_eV": 2.11, "share_on_the_guest": 0.28}, "atoms_within_3.6_Å_of_the_guest_xyz": "O -0.14 1.64 -0.96; O 0.82 -1.02 -1.40; O 1.53 0.16 1.29; O -1.73 -1.17 0.00; O 0.13 -1.69 1.26; O -1.28 1.09 1.33; Si 1.07 -0.97 2.51; Si -1.37 -2.42 1.14; Si 0.28 -2.15 -2.46; Si -0.90 1.19 2.95; O -0.20 -0.25 3.39; Zr -2.07 2.76 -0.06; O 2.02 2.91 0.35"}, "cell 2": {"from_its_crystal_eV": 5.88, "charge_correction_in_that_eV": 3.29, "film's_bonds_changed": {"broken": {"Zr–O": 4}, "made": {"Zr–O": 4}}, "guest's_Bader_charge_e": 3.06, "cell's_moment_μB": 0, "lowest_empty_level": {"over_the_film's_valence_edge_eV": 0.85, "share_on_the_guest": 0.31}}}}}, "charges_with_no_value": {"+4": "In r²SCAN a hole lies in the film, or in a new bond between its anions, in most or all of the cells."}, "doubts": ["Some of these results are doubtful; see the notes after them."], "notes_on_the_results": {"doubts": ["At charge +5 in cell 2, the charge may only just stay at the guest, as it didn't in the search's first look, which can have been at another site."]}, "run_times": ["the guest's starting places, by geometry alone, 2 runs: 5 to 10 s each on 4 vCPUs (AMD EPYC 9755).", "relaxations with a learned potential, and not DFT, 28 runs (109 atoms): 5 to 22 s each on one shared H100.", "relaxations at each charge, in r²SCAN at the searches' cutoff, in our DFT code, 2 runs (109 atoms): 204 to 208 s each on one H100.", "relaxations at each charge, in r²SCAN at the searches' cutoff, in our DFT code, 13 runs (109 atoms): 189 to 2,076 s each on 4 vCPUs (AMD EPYC 9755).", "relaxations of the film with the guest taken out, in r²SCAN at the searches' cutoff, in our DFT code, 5 runs (108 atoms): 161 to 808 s each on 4 vCPUs (AMD EPYC 9755).", "single points in r²SCAN, with the search for lower states, in our DFT code, 3 runs (108 atoms): 71 to 262 s each on 8 vCPUs (AMD EPYC 9755).", "single points in r²SCAN, then r²SCAN+rVV10, then PBEsol, with the search for lower states, in our DFT code, 14 runs (108 to 109 atoms): 109 to 410 s each on 8 vCPUs (AMD EPYC, AMD EPYC 9755).", "single points in HSE06, then DD-PBE0, with the search for lower states, in our DFT code, 2 runs (108 atoms): 16 to 18 s each on one H200.", "single points in HSE06, then DD-PBE0, with the search for lower states, in our DFT code, 12 runs (109 atoms): 16 to 35 s each on one H100.", "the free atom in r²SCAN, in our DFT code (1 atoms): 38 s on 8 vCPUs (AMD EPYC).", "the free atom in r²SCAN+rVV10, in our DFT code (1 atoms): 64 s on 8 vCPUs (AMD EPYC).", "the free atom in PBEsol, in our DFT code (1 atoms): 25 s on 8 vCPUs (AMD EPYC).", "the free atom in HSE06, in our DFT code (1 atoms): 30 s on 8 vCPUs (AMD EPYC).", "the free atom in DD-PBE0, in our DFT code (1 atoms): 45 s on 8 vCPUs (AMD EPYC).", "the guest's own crystal, relaxed in r²SCAN, in our DFT code (2 atoms): 23 s on 8 vCPUs (AMD EPYC).", "the guest's own crystal, relaxed in r²SCAN+rVV10, in our DFT code (2 atoms): 21 s on 8 vCPUs (AMD EPYC).", "the guest's own crystal, relaxed in PBEsol, in our DFT code (2 atoms): 15 s on 8 vCPUs (AMD EPYC)."]}